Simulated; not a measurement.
{"case": "H as an interstitial at the interface of Au(001) on GaAs(001)", "method": "The results below are calculated by density functional theory, and not measured. Each follows the name of its functional. The learned potential PET-MAD relaxed 138 starting structures. From its lowest, the roomiest holes and displacements of the best, r²SCAN in our DFT code (PAW, 500 eV, Gaussian smearing of 0.1 eV) relaxed 32 to 0.02 eV/Å on a shifted 3×3 k-mesh, and gave the listed sites' values on 5×5. The slab has a dipole correction. Its two ends are held, at the distance that PET-MAD's relaxation or else the clean cell gave, unless r²SCAN's stress across it was over 0.3 GPa and so reset that. HSE06, also in our DFT code, ran on the whole cell at r²SCAN's structures. Its value is its difference from r²SCAN on 2×2, added to r²SCAN's. Taking that on 2×2 with another shift instead moves the energies and shifts that are given by up to 0.07 eV. For 3 of HSE06's sites our DFT code warned that a state with a gap or unpaired electrons might lie lower, which wasn't pursued. Band edges are the bulk crystal's in the same functional, placed in the cell by the potential at its atoms. For the lower density, only each region's lowest site, and any undistorted rival of a distorted one, were relaxed again by r²SCAN in a wider cell, with spin where they had it and values on 3×3. The meshes leave a change of under about 0.03 eV between the densities unresolved. A site has spin only where a moment is given. Nothing has spin–orbit coupling.", "check_against_measurements": "Too few measurements were found to check this method on compounds: r²SCAN missed 5 measured shifts of the barrier, all but one by hydrogen at an unknown density, by 0.06 eV (root mean square), against 0.14 eV for guessing no change. At contacts on Si and Ge the same method failed its checks of both segregation energies and shifts. No measurement tested a segregation or partition energy at a contact on a compound, which site is lowest, the barriers themselves, or any value in HSE06 or at the lower density.", "numerical_checks": "In 24 cases at contacts, r²SCAN single points in VASP came within 0.08 eV of our DFT code's for one segregation energy each and any shift, and a finer k-mesh moved those by up to 0.04 eV. A longer search found no lower site for that energy but for a form of Se in Si that only a dense sheet can take. A slab thinner by a fifth moved four dopants' energies at one contact by up to 0.07 eV from the semiconductor's interior and 0.13 eV from the metal's.", "limits": "This is one ordered interface at 0 K, with one dopant atom in each cell. It has no steps, dislocations, vacancies, clusters or second phases, which can dominate a real sample, and nothing tests whether so much of the dopant would dissolve.", "interface": "Calculated figures here are r²SCAN's, unless another method is named. Au (fcc, space group Fm-3m, with a = 4.12 Å before straining) is laid with its (001) face on GaAs(001), and its [1 0 0] direction along the semiconductor's [1 1 0]. The semiconductor has r²SCAN's own lattice, and the contact is strained to fit it, by −2.8% both along that direction and across it. That leaves it under a mean compression of 1.8 GPa, which a relaxed film lacks. That stress raises a dopant's energy inside the contact by about 0.06 eV for each 5 Å³ that it adds, and does the opposite for one that shrinks the crystal. This orientation was picked because it fits a small cell, and needn't be the one in which a real film grows. The GaAs ends in a plane of 4 Ga. The next plane has 8 Au, and the one over it 8 Au. The bonds from the semiconductor to the contact, up to 1.2 times the sum of the covalent radii, are 16 Ga–Au of 2.57 to 2.83 Å. The slab has 30 Å of the semiconductor under 15 Å of the contact. The contact's far face is held on the strained crystal's sites, and is bare. Hydrogen closes 6 of the 8 bonds of the semiconductor's far face, and lone pairs fill the rest. The learned potential PET-MAD searched over where each crystal ends and how the two lie, with single atoms of Au added or removed, and r²SCAN relaxed 10 of its lowest structures. The lowest of those was taken, with chemical potentials in the middle of their range. Short anneals with that potential then found no lower arrangement of the same atoms. The search may have missed a lower structure, and kept only abrupt ones, so any mixing or further reaction of the two crystals is left out. The structure wasn't compared with a measured one.", "definitions": "The segregation energy is that of the cell with H on the lowest site found at the interface, less that with it on the lowest found in one side's interior, both as an interstitial. It is negative where the dopant prefers the interface, which reaches from about 3.1 Å under the boundary to 4.3 Å over it. The boundary is the height at which GaAs, below, meets Au. The energies in sites count from that lowest site at the interface. Every cell is neutral and has one dopant, so in an interior too the dopants form a sheet. Its carriers can pass to the other side, 1 to 2 nm away, so that reference isn't a bulk crystal's at a set Fermi level. The shift is the doped cell's barrier for electrons less the clean cell's, from the electrostatic potential at the deep atoms of each side, so that it includes any band bending in the first 1 to 2 nm. The barrier for holes changes by as much the other way. A barrier lies between the Fermi level and a band edge of bulk GaAs, and is negative where the Fermi level is in that band. H was also tried in place of Au, with DFT only where the potential put that near the lowest. Sites that replace different atoms are compared at the chemical potentials that the crystals GaAs and Au set. It wasn't tried in place of As or Ga, where it may lie lower.", "warnings": ["HSE06 had a coarse k-mesh here, on which other contacts' shifts were up to about 0.1 eV off.", "Some of these results are doubtful; see the notes after them."], "dopant_density_in_1e14_per_cm2": 1.56, "segregation_energy_eV": {"from the interior of GaAs": {"r2SCAN": -1.46, "HSE06": -1.65}, "from the interior of Au": {"r2SCAN": -0.52, "HSE06": -0.52}}, "electron_barrier_shift_eV": {"r2SCAN": -0.07, "HSE06": -0.07}, "lowest_site_at_the_interface": {"relaxed_in": "r2SCAN", "place": "the interface", "sort": "as an interstitial", "height_over_the_boundary_A": -0.8, "neighbours": "1 Au at 1.71 Å"}, "partition_energy_eV": {"inside Au less inside GaAs": {"r2SCAN": -0.95, "HSE06": -1.14}}, "barriers_eV": {"r2SCAN": {"clean": {"for electrons": 0.6, "for holes": 0.36}, "doped": {"for electrons": 0.53, "for holes": 0.43}}, "HSE06": {"clean": {"for electrons": 0.84, "for holes": 0.51}, "doped": {"for electrons": 0.77, "for holes": 0.58}}}, "at_a_lower_density_in_r2SCAN": {"dopant_density_in_1e14_per_cm2": 0.78, "segregation_energy_eV": {"from the interior of GaAs": -1.3, "from the interior of Au": -0.5}, "electron_barrier_shift_eV": -0.04, "neighbours_at_the_interface": "1 Au at 1.69 Å"}, "sites": [{"relaxed_in": "r2SCAN", "place": "the interior of GaAs", "sort": "as an interstitial", "height_over_the_boundary_A": -16.0, "neighbours": "1 As at 1.63 Å and 1 Ga at 1.71 Å", "counts_as_the_interface": false, "energy_eV": {"r2SCAN": 1.46, "HSE06": 1.65}, "raises_the_upper_ends_levels_against_the_lowers_by_eV": {"r2SCAN": 0.98}}, {"relaxed_in": "r2SCAN", "place": "the interface", "sort": "as an interstitial", "height_over_the_boundary_A": -1.9, "neighbours": "1 As at 1.53 Å", "counts_as_the_interface": true, "energy_eV": {"r2SCAN": 0.4}, "electron_barrier_shift_eV": {"r2SCAN": -0.16}}, {"relaxed_in": "r2SCAN", "place": "the interface", "sort": "as an interstitial", "height_over_the_boundary_A": -0.8, "neighbours": "1 Au at 1.71 Å", "counts_as_the_interface": true, "energy_eV": {"r2SCAN": 0.0, "HSE06": 0.0}, "electron_barrier_shift_eV": {"r2SCAN": -0.07, "HSE06": -0.07}}, {"relaxed_in": "r2SCAN", "place": "the interface", "sort": "as an interstitial", "height_over_the_boundary_A": 0.1, "neighbours": "2 Au at 1.77 Å", "counts_as_the_interface": true, "energy_eV": {"r2SCAN": 0.28}, "electron_barrier_shift_eV": {"r2SCAN": 0.02}}, {"relaxed_in": "r2SCAN", "place": "the interface", "sort": "as an interstitial", "height_over_the_boundary_A": 0.1, "neighbours": "2 Au at 1.69 to 1.84 Å", "counts_as_the_interface": true, "energy_eV": {"r2SCAN": 0.25}, "electron_barrier_shift_eV": {"r2SCAN": -0.03}}, {"relaxed_in": "r2SCAN", "place": "the interior of Au", "sort": "as an interstitial", "height_over_the_boundary_A": 8.6, "neighbours": "4 Au at 1.89 to 1.91 Å", "counts_as_the_interface": false, "energy_eV": {"r2SCAN": 0.52, "HSE06": 0.52}}, {"relaxed_in": "r2SCAN", "place": "the interior of Au", "sort": "in place of Au", "height_over_the_boundary_A": 10.7, "neighbours": "3 Au at 1.84 to 1.85 Å", "replaces_atom": 131, "moved_off_that_site_A": 1.7, "counts_as_the_interface": false, "energy_eV": {"r2SCAN": 0.54}}], "change_in_an_electrons_potential_energy": {"about": "In r²SCAN, with the dopant on that lowest site: the median over the other atoms in slices of 4 Å, against the deep atoms of GaAs.", "height_over_the_boundary_A": [-30, -27, -22, -18, -14, -10, -6, -2, 2, 6, 11, 14, 16], "eV": [0.0, 0.0, 0.0, 0.0, 0.0, 0.0, 0.0, -0.01, 0.05, 0.07, 0.07, 0.07, 0.08]}, "structures": {"about": "Cartesian positions in Å, both relaxed in r²SCAN. The doped one has the lowest site at the interface, and began from PET-MAD's relaxed structure. Atoms count from 1.", "cell": [[8.0141, 0.0, 0.0], [0.0, 8.0141, 0.0], [0.0, 0.0, 60.9699]], "boundary_z": 38.3, "held_atoms": [1, 2, 8, 9, 15, 16, 22, 23, 29, 30, 31, 32, 33, 34, 129, 130, 133, 134, 137, 138, 141, 142, 145, 146, 149, 150, 153, 154, 157, 158], "clean": ["As 2.002 0.054 7.325", "Ga 4.181 4.024 8.930", "As 4.007 6.022 10.343", "Ga 6.010 1.982 11.761", "As 6.010 4.006 13.163", "Ga 0.009 0.000 14.596", "As 0.000 2.004 16.013", "As 2.003 3.873 7.712", "Ga 3.833 0.016 8.931", "As 4.007 2.015 10.343", "Ga 6.010 6.030 11.763", "As 6.010 0.000 13.194", "Ga 8.005 4.007 14.596", "As 0.000 6.011 16.013", "As 6.010 7.877 7.713", "Ga 7.840 4.024 8.930", "As 0.000 6.022 10.344", "Ga 2.003 2.022 11.762", "As 2.003 4.006 13.194", "Ga 3.998 0.000 14.596", "As 4.007 2.004 16.013", "As 6.011 4.055 7.324", "Ga 0.173 0.016 8.931", "As 0.000 2.015 10.343", "Ga 2.003 5.989 11.761", "As 2.003 8.013 13.163", "Ga 4.016 4.007 14.596", "As 4.007 6.011 16.013", "H 2.001 6.561 7.197", "H 2.002 4.654 6.429", "H 2.003 2.505 7.078", "H 6.011 6.508 7.080", "H 6.011 0.641 6.428", "H 6.010 2.547 7.205", "Ga 2.003 6.008 17.431", "As 2.003 0.000 18.847", "Ga 4.008 4.007 20.266", "As 4.007 6.011 21.684", "Ga 6.011 2.003 23.102", "As 6.011 4.007 24.519", "Ga 0.001 0.000 25.937", "As 0.001 2.003 27.355", "Ga 2.004 6.010 28.773", "As 2.004 -0.001 30.191", "Ga 4.008 4.006 31.610", "Ga 2.003 2.006 17.431", "As 2.004 4.007 18.851", "Ga 4.006 0.000 20.266", "As 4.007 2.003 21.684", "Ga 6.011 6.011 23.102", "As 6.011 0.000 24.520", "Ga 0.000 4.007 25.937", "As 0.001 6.010 27.355", "Ga 2.004 2.003 28.773", "As 2.004 4.006 30.191", "Ga 4.008 -0.001 31.610", "Ga 6.010 6.013 17.431", "As 6.011 0.000 18.851", "Ga 8.013 4.007 20.266", "As 0.000 6.011 21.684", "Ga 2.004 2.004 23.102", "As 2.004 4.007 24.520", "Ga 4.007 0.000 25.937", "As 4.008 2.003 27.355", "Ga 6.011 6.010 28.773", "As 6.011 -0.001 30.191", "Ga 0.001 4.006 31.610", "Ga 6.010 2.001 17.431", "As 6.011 4.007 18.847", "Ga 0.001 0.000 20.266", "As 0.000 2.003 21.684", "Ga 2.004 6.010 23.102", "As 2.004 0.000 24.519", "Ga 4.008 4.007 25.937", "As 4.008 6.010 27.355", "Ga 6.011 2.003 28.773", "As 6.011 4.006 30.191", "Ga 0.001 -0.001 31.610", "As 4.008 6.010 33.026", "Ga 6.011 2.003 34.445", "As 6.012 4.006 35.867", "Ga 0.001 -0.001 37.351", "Au 2.005 6.009 41.443", "Au 0.002 6.008 43.609", "Au 6.013 6.006 45.769", "Au 0.002 4.005 41.395", "Au 6.013 4.004 43.588", "Au 4.010 4.002 45.781", "Au 4.009 2.002 38.977", "Au 2.005 4.005 39.336", "As 4.008 2.003 33.026", "Ga 6.011 6.010 34.445", "As 6.012 -0.001 35.867", "Ga 0.001 4.006 37.351", "Au 2.005 2.002 41.443", "Au 0.002 2.001 43.609", "Au 6.013 1.999 45.769", "Au 0.002 -0.002 41.394", "Au 6.013 8.011 43.588", "Au 4.010 8.010 45.781", "Au 4.008 6.009 38.977", "Au 2.005 -0.001 39.336", "As 0.001 6.010 33.026", "Ga 2.004 2.003 34.445", "As 2.005 4.006 35.867", "Ga 4.008 -0.001 37.351", "Au 6.012 6.009 41.443", "Au 4.009 6.008 43.609", "Au 2.006 6.006 45.769", "Au 4.009 4.005 41.395", "Au 2.006 4.004 43.588", "Au 0.003 4.002 45.781", "Au 0.001 2.002 38.977", "Au 6.012 4.006 39.336", "As 0.001 2.003 33.026", "Ga 2.004 6.010 34.445", "As 2.005 -0.001 35.867", "Ga 4.008 4.006 37.351", "Au 6.012 2.002 41.443", "Au 4.009 2.001 43.609", "Au 2.006 1.999 45.769", "Au 4.009 -0.002 41.395", "Au 2.006 8.011 43.588", "Au 0.003 8.010 45.781", "Au 0.002 6.009 38.977", "Au 6.012 -0.002 39.336", "Au 0.004 6.004 47.958", "Au 6.015 6.003 50.132", "Au 4.014 6.002 52.306", "Au 2.021 6.002 54.470", "Au 6.014 4.000 47.972", "Au 4.012 3.999 50.143", "Au 2.011 3.998 52.306", "Au 0.017 3.998 54.470", "Au 0.004 1.997 47.958", "Au 6.015 1.995 50.132", "Au 4.014 1.995 52.306", "Au 2.021 1.995 54.470", "Au 6.014 8.007 47.972", "Au 4.012 8.006 50.143", "Au 2.011 8.005 52.306", "Au 0.017 8.005 54.470", "Au 4.011 6.004 47.958", "Au 2.008 6.003 50.132", "Au 0.007 6.002 52.306", "Au 6.028 6.002 54.470", "Au 2.007 4.000 47.972", "Au 0.005 3.999 50.143", "Au 6.018 3.998 52.306", "Au 4.024 3.998 54.470", "Au 4.011 1.997 47.958", "Au 2.008 1.995 50.132", "Au 0.007 1.995 52.306", "Au 6.028 1.995 54.470", "Au 2.007 8.007 47.972", "Au 0.005 8.006 50.143", "Au 6.018 8.005 52.306", "Au 4.024 8.005 54.470"], "doped": ["As 2.002 0.054 7.309", "Ga 4.181 4.024 8.914", "As 4.007 6.022 10.328", "Ga 6.011 1.983 11.745", "As 6.011 4.006 13.148", "Ga 0.009 0.001 14.581", "As 0.001 2.004 15.999", "As 2.003 3.873 7.696", "Ga 3.833 0.016 8.915", "As 4.007 2.016 10.327", "Ga 6.011 6.030 11.747", "As 6.011 0.000 13.179", "Ga 8.006 4.008 14.581", "As 0.001 6.011 15.999", "As 6.010 7.877 7.697", "Ga 7.840 4.024 8.914", "As 0.000 6.022 10.328", "Ga 2.004 2.023 11.747", "As 2.004 4.007 13.179", "Ga 3.999 0.001 14.581", "As 4.008 2.004 15.999", "As 6.011 4.055 7.308", "Ga 0.173 0.016 8.915", "As 0.000 2.016 10.327", "Ga 2.004 5.989 11.746", "As 2.004 8.013 13.148", "Ga 4.016 4.008 14.581", "As 4.008 6.011 15.999", "H 2.001 6.561 7.181", "H 2.002 4.654 6.412", "H 2.003 2.505 7.062", "H 6.011 6.508 7.064", "H 6.011 0.641 6.412", "H 6.010 2.547 7.189", "Ga 2.004 6.009 17.416", "As 2.005 0.001 18.832", "Ga 4.009 4.008 20.252", "As 4.009 6.012 21.670", "Ga 6.012 2.004 23.088", "As 6.012 4.008 24.506", "Ga 0.002 0.001 25.924", "As 0.002 2.005 27.341", "Ga 2.006 6.012 28.760", "As 2.005 0.001 30.178", "Ga 4.010 4.007 31.595", "Ga 2.004 2.007 17.417", "As 2.005 4.008 18.836", "Ga 4.007 0.001 20.252", "As 4.009 2.005 21.670", "Ga 6.012 6.012 23.088", "As 6.012 0.001 24.506", "Ga 0.002 4.008 25.924", "As 0.002 6.012 27.341", "Ga 2.005 2.005 28.760", "As 2.005 4.009 30.178", "Ga 4.009 0.003 31.595", "Ga 6.011 6.014 17.417", "As 6.012 0.001 18.836", "Ga 8.014 4.008 20.252", "As 0.002 6.012 21.670", "Ga 2.005 2.005 23.088", "As 2.006 4.008 24.506", "Ga 4.009 0.002 25.924", "As 4.009 2.005 27.343", "Ga 6.013 6.012 28.760", "As 6.014 0.001 30.178", "Ga 0.003 4.010 31.599", "Ga 6.012 2.002 17.416", "As 6.012 4.008 18.832", "Ga 0.002 0.001 20.252", "As 0.002 2.005 21.670", "Ga 2.005 6.012 23.088", "As 2.006 0.001 24.506", "Ga 4.009 4.008 25.924", "As 4.009 6.012 27.342", "Ga 6.014 2.005 28.760", "As 6.014 4.009 30.178", "Ga 0.003 0.000 31.598", "As 4.010 6.012 33.010", "Ga 6.015 2.005 34.432", "As 6.003 4.010 35.855", "Ga 0.003 -0.062 37.321", "Au 2.009 6.011 41.489", "Au 0.005 6.010 43.586", "Au 6.020 6.008 45.769", "Au 0.005 4.005 41.356", "Au 6.022 3.991 43.596", "Au 4.012 3.998 45.790", "Au 4.012 2.004 38.983", "Au 2.037 4.058 39.337", "As 4.010 2.005 33.013", "Ga 6.007 6.013 34.432", "As 6.003 0.001 35.856", "Ga 0.003 4.069 37.319", "Au 2.001 2.004 41.395", "Au 0.005 2.003 43.598", "Au 6.012 2.001 45.767", "Au 0.005 0.003 41.355", "Au 6.022 8.028 43.596", "Au 4.012 8.017 45.790", "Au 4.012 6.012 38.969", "Au 2.036 -0.049 39.337", "As 0.003 6.012 33.019", "Ga 2.005 2.005 34.432", "As 2.017 4.010 35.856", "Ga 4.010 0.028 37.354", "Au 6.016 6.011 41.489", "Au 4.012 6.010 43.643", "Au 2.004 6.008 45.769", "Au 4.012 4.006 41.425", "Au 2.002 3.991 43.596", "Au 0.005 4.008 45.779", "Au 0.006 2.003 39.106", "Au 5.987 4.057 39.337", "As 0.003 2.005 33.013", "Ga 2.013 6.012 34.432", "As 2.017 0.001 35.856", "Ga 4.010 3.982 37.354", "Au 6.023 2.004 41.395", "Au 4.012 2.003 43.580", "Au 2.012 2.001 45.767", "Au 4.012 0.002 41.424", "Au 2.002 8.028 43.596", "Au 0.005 8.007 45.779", "Au 0.005 6.010 38.985", "Au 5.988 -0.049 39.337", "Au 0.005 6.005 47.963", "Au 6.017 6.003 50.132", "Au 4.014 6.002 52.306", "Au 2.021 6.002 54.470", "Au 6.015 4.002 47.972", "Au 4.013 3.999 50.148", "Au 2.011 3.998 52.306", "Au 0.017 3.998 54.470", "Au 0.005 1.998 47.943", "Au 6.020 1.996 50.130", "Au 4.014 1.995 52.306", "Au 2.021 1.995 54.470", "Au 6.015 8.008 47.972", "Au 4.013 8.007 50.148", "Au 2.011 8.005 52.306", "Au 0.017 8.005 54.470", "Au 4.012 6.005 47.959", "Au 2.008 6.003 50.132", "Au 0.007 6.002 52.306", "Au 6.028 6.002 54.470", "Au 2.009 4.002 47.972", "Au 0.005 3.996 50.139", "Au 6.018 3.998 52.306", "Au 4.024 3.998 54.470", "Au 4.012 1.998 47.971", "Au 2.005 1.996 50.130", "Au 0.007 1.995 52.306", "Au 6.028 1.995 54.470", "Au 2.009 8.008 47.972", "Au 0.005 8.010 50.139", "Au 6.018 8.005 52.306", "Au 4.024 8.005 54.470", "H 8.018 2.013 37.397"]}, "notes_on_the_results": {"warnings": ["In r²SCAN the segregation energy from GaAs changes by +0.16 eV at the lower density, so the main value isn't a lone dopant's."]}, "run_times": ["r²SCAN relaxation in our DFT code, 33 runs (158 to 159 atoms): 329 to 1,620 s each on 16 vCPUs (AMD EPYC).", "search of the dopant's sites with the learned potential PET-MAD (158 atoms): 350 s on 16 vCPUs (Intel Xeon).", "r²SCAN single point in our DFT code, 9 runs (1 to 159 atoms): 10 to 271 s each on 16 vCPUs (AMD EPYC).", "r²SCAN relaxation in our DFT code, 11 runs (159 to 317 atoms): 312 to 1,302 s each on 32 vCPUs (AMD EPYC).", "r²SCAN single point in our DFT code, 13 runs (158 to 317 atoms): 332 to 741 s each on 32 vCPUs (AMD EPYC).", "r²SCAN single point in our DFT code (159 atoms): 1,573 s on 60 vCPUs (Intel Xeon).", "HSE06 single point in our DFT code, 8 runs (158 to 159 atoms): 279 to 424 s each on 32 vCPUs (AMD EPYC).", "r²SCAN band edges of a bulk crystal in our DFT code, 2 runs (2 atoms): 5 to 7 s each on 16 vCPUs (AMD EPYC).", "HSE06 band edges of a bulk crystal in our DFT code (2 atoms): 8 s on 16 vCPUs (AMD EPYC)."]}